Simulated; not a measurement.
{"formula": "TlPbBr3", "space_group": "R3c", "property": "Bader charges", "method": {"name": "r²SCAN+rVV10, with Bader's analysis of the density", "program": "our DFT code", "known_error": "In our tests on over 100 crystals, our DFT code's and VASP's mean charges of an element differed by 0.01 e in the median, and by about 0.3 e at most, in perchlorates, where our DFT code's match a calculation with all the electrons."}, "notes": ["A Bader charge is not an oxidation state: in a salt it's usually smaller, and in an alloy it also counts how the atoms share the space.", "Our own script averages the atoms' charges, and gives any maximum of the density on a bond between two like atoms of a non-metal or metalloid to those atoms.", "The values leave out spin–orbit coupling.", "The remaining notes are on the crystal's structure and ground state.", "Without spin–orbit coupling, the gap in r²SCAN+rVV10 of a halide of Tl or Pb is typically about 10% too narrow.", "With spin–orbit coupling a gap in r²SCAN+rVV10 is usually too narrow, so it needn't be nearer the real one than the gap without."], "caution": "The crystal's structure or ground state is in some doubt; see the notes after the results.", "structure": {"cell": {"a": 8.171, "c": 19.296}, "sites": [["Tl", "6a", 0, 0, 0], ["Pb", "6a", 0, 0, 0.2229], ["Br", "18b", 0.0734, 0.361, 0.2933]], "relaxed_in": "r²SCAN+rVV10", "starting_structure": "a calculated one from the Alexandria database"}, "values": {"mean_charges_e": {"Tl": 0.71, "Pb": 1.21, "Br": -0.64}, "mean_basin_volumes_Å3": {"Tl": 35.5, "Pb": 25.5, "Br": 41.0}}, "ground_state": {"method": "r²SCAN+rVV10", "program": "our DFT code", "energy_above_hull_meV_per_atom": 60, "magnetic_order": "none"}, "notes_on_the_results": {"notes": ["The remaining notes are on the crystal's structure and ground state.", "Another structure of this formula, one built by analogy in space group Cmcm, lies 43 meV per atom below the crystal."]}, "run_times": {"this_property": ["Our DFT code, r²SCAN+rVV10 single point with Bader charges (10 atoms, 5×5×5 k-mesh): 54 s on 4 vCPUs (Intel Xeon)."]}}